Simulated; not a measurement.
{"formula": "CuMg2O3", "space_group": "C2/m", "property": "surface energy and band edges", "of": {"face": "(2 0 1)", "termination": "O, with CuMg2O at 0.15 Å beneath it as cut"}, "method": {"name": "r²SCAN on a slab, with HSE06 for the band edges that are marked so", "program": "dft", "known_error": "Magnets with a gap are untested, and on ten faces of other crystals ionisation energies were on average 0.8 eV too low in r²SCAN and 0.4 eV off in HSE06, and up to 1.7 and 1.1 too low."}, "notes": ["The slab was started in the crystal's magnetic order, and no other was tried at the face.", "The moments are sizes, for each element's outermost atoms, however deep those lie. Each is within a sphere whose radius is about 0.4 of its atom's shortest bond, so a change in that bond at the face changes the value by that alone.", "The cut breaks 16.0 Mg–O (2.11 to 2.28 Å) and 8.0 Cu–O (2.42 Å) bonds per nm², for the two new faces together.", "The slab's atoms weren't shaken in DFT, so any distortion that orders the orbitals at the face may have been missed. In our tests with a U on six faces whose ions have a choice of orbitals, shaking lowered two surface energies, by 12 and 23%.", "The slab is bare and stoichiometric. A learned potential (PET-OMat) chose its cut and starting positions, from which r²SCAN relaxed it, with its middle held. A reconstruction may have been missed.", "The remaining notes are on the crystal's structure and ground state.", "r²SCAN can choose the wrong magnetic order, or give one to a crystal that really has none."], "caution": "The crystal's structure or ground state is in some doubt; see the notes after the results.", "values": {"surface_energy_J_per_m2": 0.66, "ionisation_energy_eV": 4.68, "electron_affinity_eV": 3.64, "ionisation_energy_hse06_eV": 5.75, "electron_affinity_hse06_eV": 2.29, "gap_at_face_eV": 1.03, "tensile_surface_stress_averaged_over_directions_N_per_m": 2.9, "outer_atoms_move_out_from_slab_middle_A": {"O": 0.04}, "moment_within_spheres_of_topmost_atoms_μB": {"Cu": 0.57}, "their_moment_within_spheres_in_the_crystal_μB": {"Cu": 0.59}}, "structure": {"cell": {"a": 9.27, "b": 4.115, "c": 3.043, "beta": 102.52}, "sites": [["Cu", "2a", 0, 0, 0], ["Mg", "4i", 0.3323, 0, 0.3323], ["O", "2b", 0, 0.5, 0], ["O", "4i", 0.1732, 0, 0.7184]], "relaxed_in": "r²SCAN", "starting_structure": "a calculated one from the Open Quantum Materials Database", "slab": {"atoms": 120, "thickness_A": 22.7, "surface_cell": {"a": 6.41, "b": 8.23, "gamma": 71.3}}}, "ground_state": {"method": "r²SCAN", "program": "dft", "energy_above_hull_meV_per_atom": 60, "magnetic_order": "antiferromagnetic"}, "notes_on_the_results": {"notes": ["The remaining notes are on the crystal's structure and ground state.", "The crystal's relaxation began in space group Immm with 6 atoms in the primitive cell, and didn't keep that symmetry.", "Against the structure on which the magnetic orders were first compared, the lowest one's relaxation strains the crystal by up to 7.3% and shifts atoms by up to 0.14 Å.", "Without a U, the gap in r²SCAN of a compound with moments on an open d shell can be several times too narrow."]}, "run_times": {"this_property": ["The learned potential PET-OMat, first guess at the structure, which DFT may not use (24 atoms): 13 s on 4 vCPUs (AMD EPYC).", "The learned potential PET-OMat, screening and relaxations of candidate slabs, 4 runs: from 58 s (at most 96 atoms, 1 face) to 5.4 min (at most 200 atoms, 8 faces) on 16 vCPUs (AMD EPYC), summing to 11 min.", "r²SCAN relaxation in a fixed cell, 6 runs (spin-polarised, cell with vacuum): from 27 s (48 atoms, 9 k-points, 6 steps) to 2.2 min (144 atoms, 4 k-points, 5 steps) on 16 vCPUs (AMD EPYC), summing to 6.4 min.", "r²SCAN single point, 12 runs (spin-polarised): from 12 s (24 atoms, 72 k-points) to 2.5 min (144 atoms, 9 k-points, cell with vacuum) on 16 vCPUs (AMD EPYC), summing to 10 min.", "r²SCAN single point with band energies, 4 runs (spin-polarised): from 7 s (24 atoms, 36 k-points, bands at 1 k-point) to 5.0 min (144 atoms, 9 k-points, bands at 17 k-points, cell with vacuum) on 16 vCPUs (AMD EPYC), summing to 10 min.", "HSE06 single point with band energies (24 atoms, 36 k-points, bands at 7 k-points, spin-polarised): 56 s on 16 vCPUs (AMD EPYC).", "HSE06 single point, 3 runs (spin-polarised, cell with vacuum): from 2.0 min (72 atoms, 4 k-points) to 5.0 min (96 atoms, 4 k-points) on 16 vCPUs (AMD EPYC), summing to 11 min.", "Together these used 13 vCPU-hours.", "These runs were for 3 cuts of its faces together."]}}